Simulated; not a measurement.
{"material": "amorphous SiO₂/largely crystalline HfO₂ with an oxide layer of 75% Ga and 25% Ba", "family": "dipole layers between amorphous silica and largely crystalline hafnia", "design": {"dopant": "Ga", "codopant": "Ba", "share": 25}, "added_cations_1e14_per_cm2": {"Ba": 1.81, "Ga": 5.44}, "method": "Learned potentials made this structure. NEP89 quenched the two films, and PET-MAD relaxed them, and then, with every mass set to 25 u, melted the middle of the stack at 5000 K, held it at 3200 K for 4.5 ps, cooled it to 1400 K in 9 ps and then to 100 K, and relaxed it. r²SCAN at 500 eV (PAW, Γ point, dipole correction) then relaxed it for up to 12 steps, towards 0.12 eV/Å. Atoms tagged 0 stayed where the potentials put them, and those tagged 2 moved as one body. The undoped stacks' and crystalline oxides' values were calculated beforehand in the DFT code, with the same PAW files. A threshold shift is the vacuum step of a blank, which is the same stack with a layer of HfO₂, less this stack's.", "check_against_measurements": "This method missed its check: for six elements, differences between mean shifts were 0.32 V off, where 0.25 was allowed and predicting no change gives 0.44. That supports a large change's direction, and not its size. The other quantities are unchecked. No measured shift was compared for Ba. No measured shift was compared for Ga.", "limits": "There is no silicon channel, gate metal or fixed charge, and the layer was put at the interface by hand. The potentials have no explicit long-range electrostatics. PET-MAD's energies favour large dipoles more than r²SCAN's do, so it probably exaggerates differences between layers. The slab's free faces can set its gap. The melt's height is fixed by an assumed volume for each oxide, which the added thickness mostly repeats.", "note": "This is one small glass. Its step scatters from glass to glass by 0.6 to 1.2 V, depending on the layer, so only the mean of many is a prediction. A state's shares are as the DFT code divides it among the atoms, and another division would give other shares.", "zero_of_the_shifts": "The blank only adds HfO₂ to HfO₂, which should shift nothing, yet its vacuum step lies 0.26 ± 0.05 V from that of the stack with no layer, for an unknown cause. So the zero of these shifts is unsure by about that much, and those from the blank were mostly more negative than the measured ones.", "threshold_shift_of_all_cells_V": {"mean": -0.39, "standard_error": 0.079, "cells": 128, "mean_from_the_stack_with_no_layer": -0.126}, "r2SCAN": {"vacuum_step_hafnia_less_silica_eV": 0.81, "slab_gap_eV": 3.325, "highest_filled_state_shares": {"O": 0.95, "Si": 0.0, "Hf": 0.05, "Ga": 0.0, "Ba": 0.0}, "lowest_empty_state_shares": {"O": 0.7, "Si": 0.22, "Hf": 0.01, "Ga": 0.02, "Ba": 0.05}, "threshold_shift_V": -2.149, "largest_force_left_eV_per_angstrom": 0.112, "dopants": {"Ba": {"effective_coordination_number": 5.25, "oxygen_bond_angstrom": 2.698, "share_of_its_oxygens_on_Si": 0.58, "share_of_its_oxygens_on_Hf": 0.42}, "Ga": {"effective_coordination_number": 4.08, "oxygen_bond_angstrom": 1.856, "share_of_its_oxygens_on_Si": 0.4, "share_of_its_oxygens_on_Hf": 0.55}}, "Si_O_Si_bridges": 42, "oxygens_on_one_Si": 12, "O_O_bonds": 0}, "structure_from_the_learned_potentials": {"cell_angstrom": [10.5, 10.5, 29.0], "elements": "O Si O O O O Si O O O Si O O O Si O O Si O Si O Si O O O Si O Si Si O Si Si O O O O Si O O O O O Si O O O O O Si Si Si Si O O O O O O O O Si O O Si Si Si O O Si O Si O Hf O O O Hf Hf Hf O O O Hf Hf O O O Hf Hf O O Hf O O O O Hf O O Hf Hf Hf O O O O O O Hf O Hf O O O O O Hf O Hf Hf O Hf O Hf O O O O O O Hf O Hf O O O O O Hf Hf O O O O Ga O Ga O O Ga Ga Ga O O Ga O O O Ba Ba O O O", "tags": "1010111101100101101110101000101111011100001000010010101001000001011011002222222111221221121211111221122211222111212121212121212122112212121112111111111111111111111", "positions_angstrom": [[9.064, 6.173, 12.728], [9.276, 6.598, 8.85], [1.39, 10.073, 10.294], [2.996, 5.014, 5.133], [7.812, 1.804, 11.502], [10.301, 10.295, 12.407], [2.344, 2.255, 14.671], [0.324, 6.393, 14.797], [1.563, 6.036, 6.864], [8.625, 6.35, 10.269], [0.069, 0.323, 10.954], [9.256, 2.443, 7.418], [2.486, 1.594, 8.857], [4.932, 5.612, 12.509], [8.118, 1.306, 7.306], [9.246, 0.111, 10.019], [4.861, 3.234, 11.397], [5.619, 5.34, 8.404], [4.853, 9.061, 12.428], [2.746, 0.367, 9.866], [6.332, 0.608, 13.317], [3.418, 9.474, 7.387], [3.355, 1.14, 11.162], [8.483, 7.932, 8.332], [5.673, 7.433, 14.758], [4.455, 5.193, 5.836], [5.246, 6.572, 5.474], [1.819, 4.564, 6.2], [7.097, 8.23, 14.748], [4.248, 5.209, 7.494], [6.333, 9.696, 12.383], [0.7, 3.395, 10.339], [1.496, 3.414, 15.381], [8.796, 1.623, 14.098], [0.328, 7.123, 8.796], [7.296, 4.531, 11.522], [9.326, 6.069, 14.306], [2.242, 3.709, 10.853], [0.644, 3.569, 8.705], [4.739, 2.2, 7.55], [10.146, 8.079, 6.422], [4.772, 8.794, 6.811], [8.753, 5.257, 11.438], [6.522, 4.073, 7.885], [7.016, 1.912, 6.272], [3.622, 9.763, 8.99], [6.17, 6.789, 7.932], [6.758, 10.08, 10.86], [5.922, 2.996, 6.794], [5.887, 7.631, 6.558], [7.758, 0.726, 10.234], [8.675, 8.676, 6.906], [3.968, 9.874, 15.281], [8.685, 10.321, 6.955], [0.406, 1.909, 10.862], [0.257, 4.085, 6.097], [2.465, 3.141, 6.722], [10.053, 4.332, 11.054], [2.119, 8.528, 7.24], [7.323, 1.287, 8.721], [10.026, 3.853, 7.551], [3.101, 0.407, 6.654], [5.366, 3.873, 5.534], [5.656, 4.678, 11.458], [0.922, 7.451, 7.303], [7.47, 1.851, 13.112], [6.792, 3.049, 13.929], [9.201, 5.213, 7.951], [3.333, 2.716, 11.653], [5.319, 5.382, 9.975], [3.167, 1.871, 7.402], [7.318, 8.254, 6.068], [9.726, 2.361, 22.337], [8.372, 9.365, 23.798], [3.121, 5.86, 23.808], [8.371, 5.86, 23.799], [9.739, 5.86, 22.331], [7.07, 4.108, 23.437], [9.739, 9.362, 22.329], [0.8, 0.076, 17.915], [1.734, 9.005, 20.055], [2.573, 5.973, 16.109], [1.824, 7.61, 23.438], [7.076, 7.611, 23.429], [9.984, 5.79, 20.188], [8.313, 0.625, 21.848], [5.922, 2.363, 23.866], [3.386, 4.106, 19.622], [8.383, 0.611, 19.59], [3.063, 4.103, 21.857], [7.198, 4.755, 16.444], [1.817, 0.613, 23.445], [9.832, 9.641, 20.177], [5.221, 0.17, 17.486], [8.863, 2.882, 17.589], [1.43, 8.824, 16.282], [5.03, 0.615, 19.536], [0.669, 2.361, 23.867], [5.592, 4.108, 22.053], [8.241, 3.11, 15.666], [10.04, 3.998, 19.068], [4.487, 5.861, 22.335], [0.343, 4.108, 22.054], [5.931, 5.866, 23.857], [2.756, 7.641, 13.694], [9.927, 2.068, 20.072], [3.075, 7.613, 21.853], [5.591, 0.615, 22.053], [4.475, 2.362, 22.344], [10.204, 5.139, 17.348], [2.867, 9.974, 17.094], [7.898, 4.982, 18.921], [5.932, 9.359, 23.859], [6.806, 9.58, 15.65], [5.602, 7.612, 22.041], [4.753, 4.039, 18.131], [7.07, 0.614, 23.436], [4.303, 2.422, 20.267], [4.486, 9.362, 22.337], [5.451, 0.816, 15.567], [3.113, 2.364, 23.826], [0.192, 7.597, 19.653], [8.314, 4.102, 21.849], [6.675, 3.548, 18.202], [0.68, 5.864, 23.862], [1.794, 6.631, 19.128], [3.12, 9.364, 23.809], [3.023, 0.665, 18.822], [0.343, 0.615, 22.054], [3.062, 0.624, 21.858], [3.385, 7.682, 19.675], [4.404, 9.378, 20.305], [1.818, 4.108, 23.444], [8.363, 2.363, 23.817], [8.259, 7.068, 15.136], [0.354, 7.612, 22.044], [6.521, 2.256, 16.468], [8.326, 7.613, 21.844], [1.256, 0.386, 19.831], [8.267, 6.282, 17.445], [6.761, 9.912, 19.515], [0.679, 9.358, 23.86], [4.222, 5.878, 20.19], [9.715, 7.807, 17.894], [1.817, 7.418, 15.251], [3.781, 1.979, 15.447], [6.872, 9.407, 17.669], [1.521, 3.678, 19.053], [2.901, 2.797, 13.2], [10.085, 9.471, 16.952], [4.288, 8.485, 14.139], [10.259, 0.302, 14.142], [1.43, 0.94, 14.575], [7.362, 8.733, 13.198], [1.057, 4.982, 16.139], [3.657, 8.429, 17.856], [6.799, 1.955, 19.417], [6.883, 7.599, 17.613], [4.784, 4.858, 15.183], [3.278, 7.113, 11.274], [8.528, 10.351, 17.726], [9.581, 9.566, 15.217], [9.202, 4.532, 14.713]]}, "structure_after_r2SCAN": {"cell_angstrom": [10.5, 10.5, 29.0], "elements": "O Si O O O O Si O O O Si O O O Si O O Si O Si O Si O O O Si O Si Si O Si Si O O O O Si O O O O O Si O O O O O Si Si Si Si O O O O O O O O Si O O Si Si Si O O Si O Si O Hf O O O Hf Hf Hf O O O Hf Hf O O O Hf Hf O O Hf O O O O Hf O O Hf Hf Hf O O O O O O Hf O Hf O O O O O Hf O Hf Hf O Hf O Hf O O O O O O Hf O Hf O O O O O Hf Hf O O O O Ga O Ga O O Ga Ga Ga O O Ga O O O Ba Ba O O O", "tags": "1010111101100101101110101000101111011100001000010010101001000001011011002222222111221221121211111221122211222111212121212121212122112212121112111111111111111111111", "positions_angstrom": [[9.158, 6.096, 12.63], [9.276, 6.598, 8.85], [1.363, 10.016, 10.154], [2.996, 5.014, 5.133], [7.821, 1.657, 11.412], [10.228, 10.09, 12.226], [2.36, 1.992, 14.602], [0.391, 6.075, 14.711], [1.563, 6.036, 6.864], [8.592, 6.296, 10.234], [0.032, 0.213, 10.823], [9.256, 2.443, 7.418], [2.486, 1.594, 8.857], [4.866, 5.445, 12.469], [8.118, 1.306, 7.306], [9.246, 0.025, 9.843], [4.851, 3.124, 11.281], [5.619, 5.34, 8.404], [4.899, 8.796, 12.244], [2.722, 0.338, 9.846], [6.369, 0.347, 13.167], [3.418, 9.474, 7.387], [3.309, 1.052, 11.168], [8.483, 7.932, 8.332], [5.773, 7.148, 14.559], [4.455, 5.193, 5.836], [5.246, 6.572, 5.474], [1.819, 4.564, 6.2], [7.181, 7.971, 14.56], [4.248, 5.209, 7.494], [6.372, 9.445, 12.223], [0.676, 3.302, 10.33], [1.46, 3.067, 15.372], [8.807, 1.38, 13.97], [0.328, 7.123, 8.796], [7.279, 4.458, 11.481], [9.392, 5.83, 14.2], [2.206, 3.604, 10.877], [0.644, 3.569, 8.705], [4.739, 2.2, 7.55], [10.146, 8.079, 6.422], [4.772, 8.794, 6.811], [8.735, 5.178, 11.389], [6.522, 4.073, 7.885], [7.016, 1.912, 6.272], [3.622, 9.763, 8.99], [6.17, 6.789, 7.932], [6.798, 9.902, 10.714], [5.922, 2.996, 6.794], [5.887, 7.631, 6.558], [7.76, 0.602, 10.161], [8.675, 8.676, 6.906], [4.036, 9.607, 15.036], [8.685, 10.321, 6.955], [0.362, 1.807, 10.801], [0.257, 4.085, 6.097], [2.465, 3.141, 6.722], [10.008, 4.233, 10.984], [2.119, 8.528, 7.24], [7.323, 1.287, 8.721], [10.026, 3.853, 7.551], [3.101, 0.407, 6.654], [5.366, 3.873, 5.534], [5.639, 4.567, 11.419], [0.922, 7.451, 7.303], [7.477, 1.62, 13.015], [6.76, 2.803, 13.796], [9.201, 5.213, 7.951], [3.338, 2.628, 11.65], [5.31, 5.34, 9.961], [3.167, 1.871, 7.402], [7.318, 8.254, 6.068], [9.769, 2.055, 22.039], [8.414, 9.058, 23.5], [3.163, 5.554, 23.51], [8.413, 5.554, 23.501], [9.781, 5.553, 22.032], [7.112, 3.802, 23.139], [9.781, 9.056, 22.031], [0.836, -0.183, 17.659], [1.802, 8.713, 19.774], [2.628, 5.654, 16.014], [1.867, 7.304, 23.14], [7.118, 7.305, 23.131], [10.016, 5.519, 19.898], [8.355, 0.318, 21.549], [5.964, 2.056, 23.568], [3.404, 3.823, 19.339], [8.441, 0.336, 19.311], [3.105, 3.797, 21.558], [7.251, 4.487, 16.288], [1.859, 0.306, 23.147], [9.887, 9.351, 19.885], [5.289, -0.127, 17.274], [8.858, 2.543, 17.452], [1.455, 8.569, 16.042], [5.072, 0.315, 19.314], [0.711, 2.055, 23.569], [5.634, 3.802, 21.755], [8.294, 2.88, 15.535], [10.039, 3.691, 18.891], [4.529, 5.555, 22.037], [0.385, 3.802, 21.756], [5.973, 5.56, 23.559], [2.826, 7.334, 13.589], [10.012, 1.761, 19.82], [3.118, 7.307, 21.555], [5.633, 0.309, 21.755], [4.517, 2.056, 22.046], [10.134, 4.804, 17.131], [2.897, 9.727, 16.838], [7.896, 4.662, 18.764], [5.974, 9.053, 23.561], [6.855, 9.311, 15.448], [5.644, 7.306, 21.743], [4.766, 3.765, 17.845], [7.112, 0.307, 23.138], [4.333, 2.146, 19.968], [4.528, 9.056, 22.039], [5.506, 0.542, 15.398], [3.155, 2.058, 23.528], [0.259, 7.318, 19.401], [8.356, 3.796, 21.55], [6.673, 3.245, 18.034], [0.722, 5.558, 23.563], [1.835, 6.342, 18.827], [3.163, 9.058, 23.511], [3.075, 0.373, 18.572], [0.385, 0.309, 21.756], [3.104, 0.318, 21.56], [3.438, 7.385, 19.365], [4.459, 9.055, 20.007], [1.86, 3.802, 23.146], [8.406, 2.056, 23.518], [8.321, 6.82, 15.018], [0.396, 7.305, 21.746], [6.554, 2.003, 16.283], [8.369, 7.307, 21.546], [1.314, 0.091, 19.584], [8.27, 6.004, 17.329], [6.828, 9.628, 19.296], [0.721, 9.052, 23.562], [4.264, 5.576, 19.889], [9.755, 7.505, 17.652], [1.887, 7.092, 15.146], [3.749, 1.622, 15.406], [6.899, 9.098, 17.47], [1.533, 3.444, 18.731], [2.989, 2.7, 13.214], [10.124, 9.173, 16.722], [4.377, 8.18, 13.97], [10.268, 0.054, 13.977], [1.453, 0.704, 14.298], [7.421, 8.476, 12.998], [1.123, 4.665, 16.12], [3.687, 8.149, 17.543], [6.832, 1.658, 19.221], [6.864, 7.299, 17.441], [4.837, 4.605, 15.113], [3.172, 6.892, 11.206], [8.561, 10.032, 17.462], [9.608, 9.263, 14.981], [9.169, 4.27, 14.432]]}, "run_times": ["melt and quench of 2 cells with the learned potential PET-MAD, 64 runs (163 atoms): 2,168 to 7,586 s each on 4 vCPUs (AMD EPYC, Intel Xeon).", "r²SCAN relaxation, 128 runs (163 atoms): 116 to 710 s each on 16 vCPUs (AMD EPYC, Intel Xeon).", "HSE06 single point, 4 runs (163 atoms): 454 to 679 s each on 16 vCPUs (AMD EPYC)."]}